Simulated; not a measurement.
{"material": "amorphous InGaO₃", "nominal_atomic_percent": {"Ga": 20.0, "In": 20.0, "O": 60.0}, "how_its_cells_were_made": "The learned potential PET-MAD-S 1.6 cooled 6 melts of about 100 atoms (starting temperature 3000 to 3400 K) at 66 to 230 K/ps, with its pressure corrected to DFT's, to 45% of their starting temperature, and then to 300 K in a few ps. VASP, in r²SCAN+rVV10 without spin, then relaxed each glass's atoms and volume at 0 K. Springs kept the hot anions from pairing. So fast a quench leaves more disorder than a real glass has, and the composition may really crystallise or unmix.", "cell": "Number 3 of 6. One cell's values scatter about the glass's.", "atoms_in_the_cell": {"Ga": 20, "In": 20, "O": 60}, "structure": {"method": "A learned potential's quench, last relaxed in r²SCAN+rVV10 by our DFT code.", "cubic_cell_side_angstrom": 10.77, "positions_angstrom": {"Ga": [[5.4, 3.64, 0.59], [0.02, 6.75, 0.02], [3.38, 2.05, 9.65], [1.39, 2.76, 7.28], [6.26, 10.39, 10.56], [10.66, 9.96, 9.34], [2.07, 10.71, 7.7], [4.97, 6.84, 6.43], [5.27, 0.85, 2.66], [4.12, 1.53, 5.73], [2.46, 7.89, 2.43], [10.63, 9.85, 1.28], [8.89, 3.13, 6.87], [9.7, 0.15, 6.38], [2.89, 4.69, 5.32], [2.64, 5.5, 1.0], [8.41, 2.29, 0.61], [5.2, 6.41, 3.1], [10.1, 7.27, 7.65], [0.55, 5.66, 3.3]], "In": [[6.29, 9.39, 5.08], [1.96, 8.06, 5.63], [5.09, 7.07, 10.52], [9.71, 8.39, 4.53], [6.18, 3.36, 4.9], [8.49, 4.99, 9.85], [3.1, 9.93, 0.19], [2.89, 2.78, 2.82], [2.28, 5.87, 8.3], [7.67, 8.4, 1.94], [5.63, 4.54, 8.18], [6.76, 1.67, 8.34], [7.5, 8.36, 8.74], [8.3, 0.53, 3.57], [0.74, 2.33, 0.24], [1.82, 10.65, 3.87], [8.07, 5.25, 2.21], [4.77, 9.75, 7.83], [10.47, 2.89, 4.02], [7.66, 5.98, 5.18]], "O": [[4.81, 2.64, 1.96], [10.65, 3.39, 6.51], [5.23, 0.06, 6.05], [1.87, 3.84, 1.34], [6.64, 9.93, 3.06], [0.21, 0.34, 7.75], [8.97, 7.13, 6.24], [1.12, 1.66, 3.04], [6.85, 6.37, 9.32], [6.2, 6.93, 1.62], [10.52, 8.56, 10.73], [1.58, 9.68, 1.91], [2.65, 1.31, 0.41], [5.46, 2.61, 6.86], [2.95, 8.81, 3.93], [6.07, 8.23, 7.03], [4.85, 9.03, 9.8], [5.01, 3.01, 9.6], [9.44, 8.96, 8.21], [9.83, 4.64, 3.14], [6.49, 1.61, 3.86], [9.73, 1.26, 4.89], [5.72, 7.39, 4.62], [2.99, 9.35, 6.86], [9.12, 6.23, 0.74], [1.75, 9.8, 9.35], [10.02, 6.12, 9.05], [0.55, 7.08, 4.4], [9.01, 1.99, 2.28], [9.7, 3.26, 10.5], [1.66, 5.96, 10.23], [1.72, 2.73, 9.1], [4.97, 10.7, 1.08], [3.43, 6.07, 2.8], [2.32, 1.4, 6.32], [8.49, 1.38, 7.24], [3.33, 6.42, 5.71], [8.37, 9.84, 5.38], [3.71, 0.69, 8.51], [7.52, 9.06, 0.01], [1.53, 4.29, 4.13], [2.55, 4.22, 7.07], [0.45, 9.73, 5.29], [10.37, 0.44, 0.03], [7.24, 3.97, 0.68], [5.99, 5.3, 6.28], [8.19, 3.9, 5.36], [4.34, 6.27, 8.32], [9.41, 9.58, 2.62], [3.74, 0.89, 3.82], [7.11, 1.35, 10.52], [8.37, 7.09, 3.48], [1.09, 6.62, 1.8], [4.01, 3.34, 4.72], [3.38, 7.9, 0.84], [1.1, 7.23, 7.34], [7.68, 3.74, 8.3], [4.37, 5.15, 0.3], [6.42, 4.98, 3.51], [6.64, 10.4, 8.64]]}}, "density": {"method": "The volume that VASP's r²SCAN+rVV10 gave after the learned potential's quench.", "known_error": "It was 4% from the measured density (root mean square) in 45 oxide glasses and dense films.", "g_per_cm3": 6.18}, "thermal_conductivity": {"method": "Calculated by the harmonic theory of Allen and Feldman, in r²SCAN+rVV10 without spin, by our plane-wave PAW DFT code. That relaxed the cell's atoms again at its volume, to 0.003 eV/Å, and found its force constants by perturbation theory, at 500 eV and Γ. They were interpolated to 4×4×4 wavevectors, with the long-ranged forces of the Born charges. A mode's diffusivity sums its couplings to the others by the heat flux, and we gave that sum's delta function a Gaussian's standard deviation of 1 meV, which is four spacings of the lower half of the modes. The modes have Bose–Einstein statistics, and the structure is frozen at every temperature. Anharmonicity, the long free paths of sound waves, any electrons' heat and a film's interfaces are left out.", "known_error": "It usually reads low, and it failed its check on films. For about 55 bulk oxide glasses at room temperature, it gave a median 0.8 of the measured value, and 0.65 to 1.1 for eight in ten. About a quarter of those were measured as diffusivities, which we multiplied by our own heat capacities. For 19 oxide and nitride films the median was 0.8 too, but that range was 0.5 to 1.6, and it predicted the changes between one laboratory's films no better than assuming none. In–Zn and In–Ga–Zn oxides read 0.45 to 0.75, and no oxide of Hf or Zr could be checked. Other temperatures are nearly unchecked, and the cold values can be much lower still, as Si₃N₄'s was at 100 K.", "at_300_k_w_per_m_k": 0.821, "along_x_y_and_z_at_300_k_w_per_m_k": [0.846, 0.824, 0.794], "by_temperature_w_per_m_k": {"100 K": 0.469, "150 K": 0.614, "200 K": 0.711, "250 K": 0.776, "300 K": 0.821, "400 K": 0.876, "500 K": 0.906, "600 K": 0.924}}, "dielectric_response": {"method": "Perturbation theory in r²SCAN+rVV10 by our DFT code, on a shifted 2×2×2 mesh, with the ions' part from the harmonic modes at Γ. One soft mode can dominate that part in a cell.", "known_error": "These weren't themselves checked against measurements. In 356 oxide cells both constants were a median 2% above those of a method in VASP, whose static constant erred by about 25% against measured oxides. That one was 1.6 to 1.8 times too high for five of nine films with much La or Zr, and only 0.4 to 0.6 of the four highest measured constants, those of Nb₂O₅, SrTa₂O₆, LaLuO₃ and a bismuth borate.", "electronic_dielectric_constant": 4.07, "static_dielectric_constant": 15.7, "mean_born_charges_e": {"Ga": 2.97, "In": 3.28, "O": -2.08}}, "notes_on_the_results": {"remarks": ["1 of the 6 melts showed Bragg peaks at first, and ended amorphous only when cooled again, faster."]}, "run_times": ["r²SCAN+rVV10 relaxation, perturbation theory with a field and Allen–Feldman sums in our DFT code (100 atoms): 583 s on 16 vCPUs (AMD EPYC)."]}